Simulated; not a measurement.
{"series": "The hops that limit the travel of guests between the sites in bcc Mo", "what_changes": "the guest", "about": "These values are gathered from the members' own records, and the series may have further members that aren't given here. A pair of members is compared in the methods that have both. The methods disagree on it if two put it in opposite orders, each by more than any stated margin, and it's otherwise too close to tell if one is within that margin. Signs are counted likewise. A percentage is null where the mean size is within the margin. Agreement between methods doesn't show that they're right.", "quantities": [{"quantity": "the migration volume, in Å³", "methods_and_checks": ["Plane-wave PAW DFT, from supercells' stresses, with each method on its own lattice. This kind missed its check against measurements. The main methods missed five measured migration volumes, all small and four of them in metals, by 93% of their mean size on average, and one in its sign. PBEsol came within 15% on average of ten activation volumes of diffusion in Cu, Ag, Au and Al, but those are mostly the vacancy's formation. Five interstitials' anisotropies at rest in bcc metals came within 4% on average, though four were measured only as one range. No compound or saddle's anisotropy was checked. The k-mesh suits the barrier and the migration volume, in which its error mostly cancels, but is coarse for each state's own relaxation volume and dipole. "], "members": [{"member": "an interstitial B", "PBEsol": 0.5, "r²SCAN": 0.6, "RPBE": 0.7}, {"member": "an interstitial C", "PBEsol": 0.9, "r²SCAN": 1.0, "RPBE": 1.1}, {"member": "an interstitial F", "PBEsol": 0.1, "r²SCAN": 0.1, "RPBE": 0.2}, {"member": "an interstitial H", "PBEsol": 0.1, "r²SCAN": 0.1, "RPBE": 0.1}, {"member": "an interstitial He", "PBEsol": 0.2, "r²SCAN": 0.2, "RPBE": 0.2}, {"member": "an interstitial N", "PBEsol": 1.5, "r²SCAN": 1.5, "RPBE": 1.6}], "agreement": {"margin": 0.7, "all methods": {"on_each_member's_sign": {"agree": 2, "disagree": 0, "too_close_to_tell": 4}, "on_each_pair's_order": {"agree": 6, "disagree": 0, "too_close_to_tell": 9}}, "r²SCAN against PBEsol": {"on_each_member's_sign": {"agree": 2, "disagree": 0, "too_close_to_tell": 4}, "on_each_pair's_order": {"agree": 6, "disagree": 0, "too_close_to_tell": 9}, "mean_difference": 0.0333, "mean_absolute_difference_as_percent_of_the_mean_size": null, "mean_absolute_difference_in_changes_between_members_as_percent_of_their_mean_size": null}, "RPBE against PBEsol": {"on_each_member's_sign": {"agree": 2, "disagree": 0, "too_close_to_tell": 4}, "on_each_pair's_order": {"agree": 6, "disagree": 0, "too_close_to_tell": 9}, "mean_difference": 0.1, "mean_absolute_difference_as_percent_of_the_mean_size": null, "mean_absolute_difference_in_changes_between_members_as_percent_of_their_mean_size": null}}}]}